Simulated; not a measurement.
{"formula": "BaZn2SnCl8", "space_group": "P-3", "property": "electric field gradients and quadrupole couplings", "method": {"name": "r²SCAN+rVV10", "program": "dft", "known_error": "In our tests on 74 crystals, 83 quadrupole couplings of various elements lay typically 10% from the measured ones, and within 25% four times in five, though small ones can be far off."}, "notes": ["The gradients are for atoms at rest. Vzz is the tensor's principal value of largest size. A coupling is the size of eQVzz/h, for the isotope's tabulated quadrupole moment Q (Stone, IAEA, INDC(NDS)-0833, 2021). A site's number counts its element's sites in the structure's order.", "Spin–orbit coupling is left out, which can move the gradients at and beside Sn. In our tests it moved some heavy elements' by next to nothing, and Bi's in Bi₂Se₃ by over half.", "The remaining notes are on the crystal's structure and ground state.", "The gap of a halide in r²SCAN+rVV10 is typically 25 to 35% too narrow, by our tests."], "structure": {"cell": {"a": 6.244, "c": 9.534}, "sites": [["Ba", "1a", 0, 0, 0], ["Zn", "2d", "1/3", "2/3", 0.2346], ["Sn", "1b", 0, 0, 0.5], ["Cl", "2d", "1/3", "2/3", 0.9987], ["Cl", "6g", -0.014, 0.3181, 0.2957]], "relaxed_in": "r²SCAN+rVV10", "starting_structure": "a calculated one from the Alexandria database"}, "values": {"sites": {"Ba": {"Vzz_1e21_V_per_m2": -1.73, "asymmetry": 0.0, "isotope": "137Ba", "quadrupole_coupling_size_MHz": 9.84, "highest_NQR_line_MHz": 4.92}, "Zn": {"Vzz_1e21_V_per_m2": 0.13, "asymmetry": 0.0, "isotope": "67Zn", "quadrupole_coupling_size_MHz": 0.385, "highest_NQR_line_MHz": 0.115}, "Sn": {"Vzz_1e21_V_per_m2": -4.98, "asymmetry": 0.0}, "Cl1": {"Vzz_1e21_V_per_m2": 7.26, "asymmetry": 0.0, "Vzz_axis": "along c (towards a neighbouring Zn)", "isotope": "35Cl", "quadrupole_coupling_size_MHz": 14.3, "highest_NQR_line_MHz": 7.17}, "Cl2": {"Vzz_1e21_V_per_m2": 9.29, "asymmetry": 0.48, "Vzz_axis": "at 13° to its shortest bond (to Zn)", "isotope": "35Cl", "quadrupole_coupling_size_MHz": 18.4, "highest_NQR_line_MHz": 9.52}}}, "ground_state": {"method": "r²SCAN+rVV10", "program": "dft", "energy_above_hull_meV_per_atom": 68, "magnetic_order": "none"}, "notes_on_the_results": {"notes": ["By Löwdin's projections, Cl1's p orbital along the axis of Vzz holds 1.81 electrons, and the two across it 1.89 each on average; Cl2's p orbital along the axis of Vzz holds 1.77 electrons, and the two across it 1.89 each on average. These counts move charge from anions to cations, so they compare only between sites with like neighbours, and to about 0.03 electron. In our tests an imbalance of under 0.2 electron followed the gradient poorly."]}, "run_times": {"this_property": ["r²SCAN+rVV10 single point with electric field gradients (12 atoms, 150 k-points): 4 s on 16 vCPUs (AMD EPYC).", "r²SCAN+rVV10 single point (12 atoms, 150 k-points): 6 s on 16 vCPUs (AMD EPYC).", "Together these used 2.7 vCPU-minutes."]}}